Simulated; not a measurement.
{"subject": "Segregation of Ru in place of Cu to the (101)[010] symmetric tilt boundary of CuAl2 (θ phase)", "series": ["Guests in place of Cu at the (101)[010] symmetric tilt boundary of CuAl2 (θ phase), in which the guest changes", "Ru in place of Cu at the grain boundaries of CuAl2 (θ phase), in which the boundary changes"], "method": "Plane-wave PAW r²SCAN, at a cutoff of 450 eV, with no spin–orbit coupling, zero-point energy or entropy. The periodic cell has 168 sites and one guest for every 0.92 nm² of the boundary, 9.8 Å from its images. Its size is fixed, and its second boundary, whose atoms are held, is 13.3 Å away. The learned potential PET-MAD proposed forms at the boundary from 24 starts. r²SCAN relaxed 2 of those forms, mostly the likeliest to be lowest. The perfect crystal, in a cell of 96 sites, was searched likewise. Throughout, the perfect crystal included, the guest replaces one Cu atom. It may prefer another sort of site, which isn't compared here. A guest beside a vacancy wasn't tried, and a large one may lie lower there. Relaxations ran to 0.015 eV/Å, looser than the program's default, on 4 k-points with a Gaussian smearing of 0.25 eV. Each energy is a single point on 23 k-points, at a smearing of 0.15 eV, with a search for lower electronic states, extrapolated to no smearing. In those the program solves a few k-points and interpolates to the rest, which isn't its default, and the search's trials take a coarser mesh. The other cells' meshes are about as dense. The other methods are such single points on r²SCAN's lowest structures, scaled to their own volume of CuAl2: PBEsol (360 eV, lengths × 1.0011) and RPBE (360 eV, lengths × 1.0199). Neighbours are an element's atoms up to 1.25 times as far as its nearest. A segregation energy is a form's energy less that of the guest's lowest form in the perfect crystal, so a negative one means that the boundary binds it. Whether the guest would dissolve or precipitate isn't tested.", "known_errors": "In our tests on 6 cases in conducting compounds, twice the area moved the lowest segregation energy by 0.03 eV on average (3% of the mean size, and at most 0.05 eV), and the change in the work of separation by 0.02 eV on average (2% of the mean size, and at most 0.03 eV). Harder searches on other potentials found a form over 0.05 eV lower, in the bulk or at the boundary, in 1 of 20 random cases, and on the faces in 1 of 20. The wider cells were of NiAl, RuAl and TiN, the searches were in those, ZrN and TaN, and neither had a silicide or an antisite.", "lab_check": "Too few measurements could be compared to pass or fail our segregation energies in conducting compounds. Against the only one, a loosely measured free energy in NiAl, r²SCAN bound the guest too strongly, by 438% of the measured size.", "clean_boundary": {"method": "r²SCAN", "crystal": "θ phase", "disorientation_deg": 77.37, "energy_J_m2": 0.232, "excess_volume_A": 0.16, "work_of_separation_J_m2": 2.21, "roomiest_hole_radius_A": 1.97, "roomiest_hole_radius_in_the_bulk_A": 1.85, "repeat_in_coincidence_cells": 1, "found_by": "A search of 2,770 trials on interatomic potentials, ranked by the learned PET-MAD, varied the grains' slide, the boundary's number of atoms and its repeat, at the crystal's composition. r²SCAN relaxed the lowest candidates, and this is the lowest of those that ended soundly, or the simplest that ties with it. Another form lies within 3% of its energy."}, "in_the_perfect_crystal": [{"form": "in place of Cu", "r²SCAN": {"site_without_the_guest": {"neighbours": "2 Cu at a mean 2.40 Å and 8 Al at a mean 2.56 Å", "Voronoi_volume_A3": 12.1}, "guest_to_neighbours_A": {"Cu": [2.49, 2.49], "Al": [2.53, 2.53, 2.54, 2.54, 2.54, 2.54, 2.54, 2.54]}, "guest_Voronoi_volume_A3": 12.1, "largest_move_of_the_host_A": 0.09, "guest_Bader_charge_e": -4.13}}], "at_the_boundary": [{"form": "in place of Cu, 2.0 Å from the plane", "such_places_per_nm2": 8.67, "r²SCAN": {"site_without_the_guest": {"neighbours": "8 Al at a mean 2.57 Å and 2 Cu at a mean 2.45 Å", "Voronoi_volume_A3": 12.4}, "guest_to_neighbours_A": {"Al": [2.41, 2.51, 2.53, 2.53, 2.53, 2.56, 2.57, 2.6], "Cu": [2.5, 2.63]}, "guest_Voronoi_volume_A3": 12.2, "largest_move_of_the_host_A": 0.18, "guest_Bader_charge_e": -4.29, "segregation_energy_eV": -0.27}}, {"form": "in place of Cu, on the plane", "such_places_per_nm2": 4.34, "r²SCAN": {"site_without_the_guest": {"neighbours": "8 Al at a mean 2.57 Å and 2 Cu at a mean 2.49 Å", "Voronoi_volume_A3": 12.6}, "guest_to_neighbours_A": {"Al": [2.46, 2.47, 2.52, 2.53, 2.54, 2.58, 2.59, 2.6], "Cu": [2.58, 2.58]}, "guest_Voronoi_volume_A3": 12.4, "largest_move_of_the_host_A": 0.16, "guest_Bader_charge_e": -4.19, "segregation_energy_eV": -0.2}}], "lowest_form": {"segregation_energy_eV": {"r²SCAN": -0.27, "PBEsol": -0.25, "RPBE": -0.25}, "agreement": "The methods agree on the sign. In r²SCAN, PBEsol and RPBE the boundary binds the guest. They span 0.02 eV, or 7% of the largest."}, "cohesion": {"method": "The cell is parted at the weakest cut that was found for the clean boundary (others may be as weak) by 13 Å of vacuum, with a dipole correction, and relaxed. The change in the work of separation is the guest's energy on the faces less that in its lowest form at the boundary (Rice and Wang's measure), so a positive one strengthens it and a negative one embrittles it. This is ideal brittle parting, with no plasticity, and it matters only as far as the guest gathers there. r²SCAN relaxed 2 of the potential's forms on the faces.", "lab_check": "Too few measurements could be compared to pass or fail our changes to cohesion in conducting compounds. r²SCAN had the right sign for 0 of 2 guests that mechanical tests find to strengthen NiAl's boundaries, or for 2 of 2 with the guest left where the cut finds it. No other compound was checked.", "with_the_guest_in_its_lowest_form_on_or_just_under_either_face": {"form": "in place of Cu, 2.1 Å beneath the outermost plane of a face that ends in Al and Cu", "r²SCAN": {"site_without_the_guest": {"neighbours": "2 Cu at a mean 2.46 Å and 8 Al at a mean 2.54 Å", "Voronoi_volume_A3": 12.2}, "guest_to_neighbours_A": {"Al": [2.47, 2.48, 2.51, 2.53, 2.54, 2.55, 2.56, 2.58], "Cu": [2.52, 2.56]}, "guest_Voronoi_volume_A3": 12.2, "largest_move_of_the_host_A": 0.23, "guest_Bader_charge_e": -4.23, "change_in_work_function_eV": -0.05, "segregation_energy_eV": 0.11}, "change_in_work_of_separation_eV_per_guest": {"r²SCAN": 0.38, "PBEsol": 0.34, "RPBE": 0.3}, "at_this_coverage": {"r²SCAN": {"J_m2": 0.07, "percent_of_the_clean_work": 3.0}}, "agreement": "The methods agree on the sign. In r²SCAN, PBEsol and RPBE it raises the work of separation of the boundary. They span 0.08 eV, or 21% of the largest."}, "with_the_guest_left_where_that_cut_finds_it": "the same form"}, "structure": {"about": "The lowest form at the boundary, relaxed in r²SCAN, in Å, from the guest outwards. The boundary is normal to z.", "cell": [[9.002, -3.842, 0.0], [6.001, 7.685, 0.0], [0.0, 0.0, 26.559]], "atoms": "Ru 0.00 0.00 0.00; Al -1.03 -0.86 2.00; Cu 0.02 -1.59 -1.93; Al 0.91 2.31 -0.37; Al -2.00 1.50 0.41; Al -0.94 0.83 -2.20; Al 2.03 -0.01 -1.52; Al 0.92 -2.35 0.40; Al -2.05 -1.50 -0.40; Al 1.88 -0.01 1.79; Cu -0.04 1.62 2.07; Cu 0.03 0.03 3.98; Al 1.99 3.00 1.99; Cu 2.98 -2.27 1.99; Al 3.94 -1.52 -0.39; Cu 3.01 2.34 -1.85; Cu -3.00 2.36 -1.85; Al 0.96 2.34 -3.41; Al -3.96 -0.01 -1.54; Al -0.95 3.85 -1.55; Al 3.97 1.51 0.42; Al -2.04 -1.53 -3.44; Al 0.97 -0.69 -4.11; Cu -3.05 -2.28 2.00; Al -0.97 -3.88 -1.58; Al 2.07 -3.04 -2.24; Al 0.95 -2.35 3.55; Al -2.07 1.48 3.59; Al -1.08 -3.85 2.06; Al -1.07 3.86 2.08; Al -4.07 -0.02 2.02; Cu -2.95 -3.81 0.02; Cu -2.98 0.84 -3.72; Cu 0.02 -3.03 -3.78; Cu 2.99 0.83 -3.73; Cu -2.93 3.87 0.03; Al 0.91 2.34 4.36; Al -2.09 -1.50 4.36; Al -0.95 0.84 -5.25; Al -3.94 -3.00 -2.18; Al 3.96 -1.50 -3.40; Al 0.91 -5.34 -0.40; Al 3.89 1.46 3.53; Al 1.98 -4.69 1.98; Al 5.02 -0.89 1.98; Al 5.03 0.84 -2.19; Al -2.03 3.18 -4.07; Al -5.06 -2.37 0.41; Al 2.04 -0.01 5.50; Cu -5.97 0.03 0.02; Cu 0.02 4.69 -3.75; Cu 0.01 -1.51 5.81; Al 3.91 -1.50 4.35; Cu -2.97 -3.81 3.97; Al -0.96 0.84 6.19; Cu -3.01 -0.66 -5.61; Cu 3.01 -0.67 -5.62; Al -0.96 -2.17 -5.97; Al 2.06 -3.02 -5.30; Cu -5.99 -1.52 -1.85; Al 0.96 -5.38 -3.42; Cu 0.01 3.18 -5.61; Cu 5.96 1.57 1.99; Al 3.95 3.16 -4.09; Al 2.05 1.68 -5.95; Al -5.05 -0.65 -4.07; Al -5.07 -2.36 3.57; Al -3.96 0.00 5.49; Al -0.96 -3.84 5.49; Al -0.97 3.86 5.48; Cu 3.00 2.33 5.80; Cu -3.00 2.34 5.81; Al 0.91 -5.34 4.34; Cu -5.96 0.03 3.95; Al 2.04 -3.00 6.16; Cu 6.01 0.05 3.96; Cu 0.00 -4.52 -5.62; Al 0.96 -0.67 -7.13; Al -3.95 -3.00 -5.27; Al -3.95 1.69 -5.94; Al 5.05 0.82 -5.28; Cu 0.00 1.68 -7.49; Al -2.04 -1.50 7.36; Al 0.96 2.34 7.36; Al -3.96 -3.00 6.17; Al 5.04 0.85 6.17; Al -2.04 0.18 -7.80; Al -2.04 3.18 -7.14; Al 0.96 -0.66 8.04; Al -0.95 5.52 -5.96; Cu 0.00 -3.00 7.69; Cu 3.00 0.84 7.69; Cu -3.01 0.85 7.69; Cu -3.01 -2.16 -7.50; Cu 3.00 -2.16 -7.51; Cu -6.00 -1.50 5.81; Al 3.96 -1.50 7.36; Al 0.97 -3.67 -7.82; Al 3.97 0.17 -7.81; Al 3.96 3.17 -7.14; Al -5.04 -0.66 -7.14; Al 0.97 4.02 -7.81; Al -2.04 3.19 8.02; Cu 0.00 4.69 7.68; Al 0.96 -5.34 7.36; Al -0.90 -2.16 -8.94; Al -0.96 0.84 9.21; Al 2.10 1.68 -8.94; Cu -0.04 0.15 -9.35; Al 3.96 3.18 8.03; Al -5.05 -0.66 8.03; Cu 6.00 1.68 -7.51; Al -3.90 1.68 -8.95; Al 2.04 -3.00 9.22; Al 2.07 -1.30 -9.74; Cu 3.00 -0.66 9.56; Cu -3.01 -0.66 9.56; Cu 0.00 3.18 9.56; Al -0.94 2.54 -9.74; Al -0.96 -2.16 9.89; Al 2.04 1.68 9.89; Al -3.96 -3.00 9.22; Cu 2.97 -3.70 -9.35; Cu -3.04 -3.70 -9.35; Al 5.04 0.84 9.22; Cu 0.00 -4.50 9.56; Al -3.94 -1.30 -9.74; Al -3.96 1.68 9.89; Cu 5.97 0.15 -9.35; Al 0.96 -0.66 11.08; Al 5.07 2.54 -9.74; Al -0.96 5.52 9.89; Cu 0.04 -1.40 -11.31; Al 1.00 1.06 -11.31; Al -1.92 0.19 -11.31; Al -6.90 -2.16 -8.95; Cu -0.01 1.68 11.44; Al -2.04 3.18 11.08; Al -2.00 -2.78 -11.31; Al -2.04 0.17 11.76; Al 1.08 -3.65 -11.31; Cu -2.96 2.45 -11.31; Cu 3.04 2.45 -11.31; Al 4.08 0.19 -11.31; Cu 3.00 -2.16 11.45; Cu -3.01 -2.16 11.44; Al 1.08 4.03 -11.31; Al 3.96 3.18 11.08; Al -5.05 -0.66 11.08; Al 0.96 -3.67 11.76; Al 3.96 0.17 11.75; Al -5.00 1.06 -11.31; Al 0.96 4.02 11.75; Al -2.00 4.90 -11.31; Cu -5.96 -1.40 -11.31; Cu 6.00 1.68 11.44; Al -0.90 -2.16 12.89; Al 2.07 -1.30 -12.88; Al -0.94 2.54 -12.88; Al 2.10 1.68 12.89; Cu -0.04 0.15 -13.26; Al -3.94 -1.30 -12.88; Al -3.90 1.68 12.89; Al 5.07 2.54 -12.88; Cu 2.97 -3.70 -13.26; Cu -3.04 -3.70 -13.26; Cu 5.97 0.15 -13.26; Al -6.90 -2.17 12.89"}, "run_times": ["relaxations with the learned potential PET-MAD, which propose the guest's sites, 3 runs (96 to 168 atoms): 86 to 205 s each on 16 vCPUs (AMD EPYC).", "r²SCAN relaxation, 8 runs (96 to 168 atoms): 84 to 506 s each on 8 vCPUs (AMD EPYC, Intel Xeon).", "r²SCAN single point, with a search for lower electronic states, in the DFT code (96 atoms): 375 s on 8 vCPUs (AMD EPYC).", "r²SCAN single point, with a search for lower electronic states, in the DFT code, 5 runs (96 to 168 atoms): 22 to 41 s each on one H200.", "PBEsol stresses of the perfect crystal, for its lattice, in the DFT code (6 atoms): 51 s on 16 vCPUs (AMD EPYC).", "PBEsol single point, with a search for lower electronic states, in the DFT code, 2 runs (96 atoms): 158 to 167 s each on 8 vCPUs (AMD EPYC).", "RPBE stresses of the perfect crystal, for its lattice, in the DFT code (6 atoms): 49 s on 16 vCPUs (AMD EPYC).", "RPBE single point, with a search for lower electronic states, in the DFT code, 2 runs (96 atoms): 138 to 205 s each on 8 vCPUs (AMD EPYC).", "r²SCAN single point, with a search for lower electronic states, in the DFT code (168 atoms): 28 s on one H100.", "PBEsol single point, with a search for lower electronic states, in the DFT code, 4 runs (168 atoms): 16 to 24 s each on one H200.", "RPBE single point, with a search for lower electronic states, in the DFT code, 2 runs (168 atoms): 19 to 25 s each on one H100.", "RPBE single point, with a search for lower electronic states, in the DFT code, 2 runs (168 atoms): 18 to 35 s each on one H200.", "r²SCAN relaxation, 2 runs (168 atoms): 15 to 20 s each on one H200."]}